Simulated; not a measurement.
{"formula": "PdCuP", "space_group": "F-43m", "property": "optical response and colour of a metal", "method": {"name": "r²SCAN", "program": "dft", "known_error": "In our tests on 21 metals, its reflectance near 633 nm missed the measured one by 4 percentage points in the median, but by 19 to 28 in copper, TiN and AuAl₂, and in an earlier test by 38 in VN."}, "notes": ["The spectrum is that of independent particles, without local fields or spin–orbit coupling. The free electrons' damping isn't calculated, but taken as 0.1 eV. The transitions between bands are smeared by 0.1 eV, and their lifetimes, which would smooth peaks and dips, are left out.", "A reflectance is a flat surface's at normal incidence, and the colour is that of its mirror reflection in daylight. They and ε are means over polarisations. The film is free-standing and has that mean ε, and the sunlight is AM1.5G. The sphere is far smaller than the wavelength, and a value for a range is a mean over photon energy. The dip is the lowest clear local minimum from 390 to 750 nm, and its place is only rough.", "r²SCAN puts the filled d bands of Cu too high, so any transitions from them begin too low, in a true metal by some tenths of an eV.", "The lowest plasmon is taken as the first energy at which ε₁ rises through zero with an ε₂ under 2, or under 5 if that zero is sharp. The strongest peak of energy loss can lie far higher. Over 8 eV ε₁ often grazes zero, so the plasmon can be many eV wide, and another zero could have counted. Its energy hasn't been tested against measurement."], "values": {"unscreened_plasma_energy_of_free_electrons_eV": 7.59, "lowest_plasmon_eV": 19.5, "interband_onset_eV": null, "reflectance_percent": {"450 nm": 14, "550 nm": 60, "633 nm": 88, "650 nm": 90}, "permittivity_at_633_nm": {"ε1": -7.8, "ε2": 1.6}, "dip_in_reflectance": {"wavelength_nm": 440, "reflectance_percent": 14}, "interband_ε2": {"0.5 eV": 38, "0.75 eV": 9.6, "1 eV": 4.8, "1.25 eV": 2.6, "1.5 eV": 1.4, "2 eV": 0.91, "3 eV": 2.9, "5 eV": 8.4}, "plasmonic_quality_−ε1/ε2_at_633_nm": 4.9, "colour_CIELAB": {"L*": 82, "a*": 10, "b*": 58, "C*": 59}, "sunlight_absorbed_by_an_opaque_piece_percent": 25, "daylight_through_a_10_nm_film_percent": 75, "absorption_of_a_small_sphere_in_water_um2_per_um3": {"400 to 700 nm": 40, "700 to 1350 nm": 1.3}, "mean_interband_ε2_from_800_to_2500_nm": 8.0}, "structure": {"cell": {"a": 5.583}, "sites": [["Pd", "4a", 0, 0, 0], ["Cu", "4b", 0.5, 0.5, 0.5], ["P", "4c", 0.25, 0.25, 0.25]], "relaxed_in": "r²SCAN", "starting_structure": "a calculated one from the Alexandria database"}, "ground_state": {"method": "r²SCAN", "program": "dft", "energy_above_hull_meV_per_atom": 101, "magnetic_order": "none"}, "notes_on_the_results": {"notes": ["The mean ε₁ first rises through zero at 2.57 eV, but with an ε₂ of 2.5 that is too damped to count as a plasmon. With such a loss a zero counts only if its width is under a fifth of its energy, and this one's width is 0.59 eV. The lowest zero that is sharp, or has little loss, is the plasmon at 19.50 eV.", "Up to 8 eV, the mean ε₂ of the transitions between bands has a local peak of 13 at 4.3 eV. It is already over 1 at 0.3 eV, the lowest energy that is looked at, so no onset is given. But it falls under 1 higher up. Counting only energies below 5 eV, it stays there longest from 1.64 eV, and that stretch ends at 2.03 eV. A clear window, in which it stays under 1 just above the plasmon, is looked for only where the plasmon lies under 5 eV.", "Between 0.5 and 5 eV, a small sphere of it in water absorbs with its most prominent peak at 2.20 eV, where its cross-section for each volume is 111 μm² per μm³ and ε is −3.7 + 2.1i. The sphere's plasmon needs ε₁ near −3.5 and a small ε₂."]}, "run_times": {"this_property": ["r²SCAN single point with independent-particle optics (3 atoms, 11×11×11 k-mesh, 42 bands, k·p interpolation between the k-points): 16 s on 4 vCPUs (AMD EPYC)."]}}